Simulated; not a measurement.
{"formula": "CsCaF3", "space_group": "Pm-3m", "property": "infrared spectrum", "method": {"name": "r²SCAN, from the harmonic vibrations at Γ and the Born charges", "program": "dft", "known_error": "In our tests of r²SCAN on 200 measured infrared and Raman lines of 41 crystals, half of the frequencies were within 1.6% and nine in ten within 7%, soft ones worst, but no intensity was compared with a measurement."}, "notes": ["By symmetry, the optical modes are 3T1u, seen in infrared spectra alone; and T2u, seen in neither.", "Only a few kinds of bond are examined in naming a mode's motion, so it may also stretch others.", "The lines are at their harmonic, transverse frequencies. Stability away from Γ wasn't calculated. Intensities are areas, averaged over directions and for a mole of the formula as it's written. A relative one has the largest as 100, and is null where symmetry forbids the line. Only the main shares of the kinetic energy are given.", "The remaining notes are on the crystal's structure and ground state.", "The gap of a halide in r²SCAN is typically 25 to 35% too narrow, by our tests."], "structure": {"cell": {"a": 4.517}, "sites": [["Cs", "1a", 0, 0, 0], ["Ca", "1b", 0.5, 0.5, 0.5], ["F", "3c", 0, 0.5, 0.5]], "relaxed_in": "r²SCAN", "starting_structure": "a calculated one from the Materials Project"}, "values": {"infrared_active_lines": 3, "strongest_line_cm-1": 369, "its_intensity_km_per_mol": 658, "total_intensity_km_per_mol": 1193, "highest_polar_longitudinal_frequency_cm-1": 454, "lines": [{"frequency_cm-1": 94, "symmetry": "T1u", "relative_intensity": 21, "raman_active": false, "kinetic_energy": "Cs 42%, F 40%, Ca 18%"}, {"frequency_cm-1": 130, "symmetry": "T2u", "relative_intensity": null, "raman_active": false, "kinetic_energy": "F 100%"}, {"frequency_cm-1": 184, "symmetry": "T1u", "relative_intensity": 61, "raman_active": false, "kinetic_energy": "F 63%, Ca 37%"}, {"frequency_cm-1": 369, "symmetry": "T1u", "relative_intensity": 100, "raman_active": false, "kinetic_energy": "F 73%, Ca 27%", "motion": "stretches Ca–F"}]}, "ground_state": {"method": "r²SCAN", "program": "dft", "energy_above_hull_meV_per_atom": 0, "magnetic_order": "none"}, "notes_on_the_results": {"notes": ["The Born charges, as means over directions and each element's atoms, are 1.32 for Cs, 2.40 for Ca and −1.24 for F. A flat surface's strongest phonon polariton, at which the permittivity is −1, lies at 427 cm⁻¹."]}, "run_times": {"this_property": ["r²SCAN DFPT Γ-point phonons, permittivity and Born charges with their ground state (5 atoms, 5×5×5 k-mesh, further k-points of its own for the field's response): 15 s on 4 vCPUs (AMD EPYC)."]}}